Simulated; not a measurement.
{"series": "Binding of CH₂N₅⁻, to give M(I) with 1 × 5-aminotetrazolate, at a net charge of 0", "what_changes": "the element M", "about": "These values are gathered from the members' own records, and the series may have further members that aren't given here. A pair of members is compared in the methods that have both. The methods disagree on it if two put it in opposite orders, each by more than any stated margin, and it's otherwise too close to tell if one is within that margin. Signs are counted likewise. A percentage is null where the mean size is within the margin. Agreement between methods doesn't show that they're right.", "quantities": [{"quantity": "log₁₀ K of binding, with 12 outer waters", "methods_and_checks": ["Single points in def2-TZVPD and SMD water, with any CCSD(T) in a local approximation (DLPNO) and near its basis limit, on B3LYP-D4's structures and vibrations of the lowest forms that a learned potential proposed, at 25 °C. Any CCSD(T) has ωB97M-V's outer waters. All methods share their arrangements, which scatter by about 6 kJ/mol a solute, so small differences between members may be chance. Against 553 binding constants that were measured, or follow from measured constants, ωB97M-V's values with 12 outer waters were 2.5 powers of ten off on average (50% of their mean size), with a mean error of +1.8. The other methods' average misses were: PBE0-D3(BJ) 3.3, r²SCAN-D4 2.9, CCSD(T) 2.5 (on 131). Between like-charged cases that differ only in the ion or the ligand, the 2741 changes were off by 67% of their measured mean size, and 92% of the 1754 of a power of ten or more had the right sign. Within one oxidation state, the 2708 changes were off by 67% of their measured mean size, and 92% of the 1736 of a power of ten or more had the right sign. The check of ωB97M-V, whose marks were 2 powers of ten, 50% and 85%, was missed."], "members": [{"member": "Cu", "note": "[Cu(H₂O)₄]⁺ + CH₂N₅⁻ ⇌ [Cu(CH₂N₅)(H₂O)] + 3 H₂O.", "ωB97M-V": 5.7, "PBE0-D3(BJ)": 7.2, "r²SCAN-D4": 8.1, "CCSD(T)": 9.7}, {"member": "Ag", "note": "[Ag(H₂O)₄]⁺ + CH₂N₅⁻ ⇌ [Ag(CH₂N₅)(H₂O)] + 3 H₂O. Its record lists a doubt.", "ωB97M-V": 1.9, "PBE0-D3(BJ)": 4.3, "r²SCAN-D4": 3.3}, {"member": "Au", "note": "[Au(H₂O)₂]⁺ + CH₂N₅⁻ ⇌ [Au(CH₂N₅)(H₂O)] + H₂O.", "ωB97M-V": 13.7, "PBE0-D3(BJ)": 14.2, "r²SCAN-D4": 13.9, "CCSD(T)": 15.4}], "agreement": {"margin": 0.5, "all methods": {"on_each_member's_sign": {"agree": 3, "disagree": 0}, "on_each_pair's_order": {"agree": 3, "disagree": 0}}, "PBE0-D3(BJ) against ωB97M-V": {"on_each_member's_sign": {"agree": 3, "disagree": 0}, "on_each_pair's_order": {"agree": 3, "disagree": 0}, "mean_difference": 1.47, "mean_absolute_difference_as_percent_of_the_mean_size": 20.7, "mean_absolute_difference_in_changes_between_members_as_percent_of_their_mean_size": 16.1}, "r²SCAN-D4 against ωB97M-V": {"on_each_member's_sign": {"agree": 3, "disagree": 0}, "on_each_pair's_order": {"agree": 3, "disagree": 0}, "mean_difference": 1.33, "mean_absolute_difference_as_percent_of_the_mean_size": 18.8, "mean_absolute_difference_in_changes_between_members_as_percent_of_their_mean_size": 18.6}, "CCSD(T) against ωB97M-V": {"on_each_member's_sign": {"agree": 2, "disagree": 0}, "on_each_pair's_order": {"agree": 1, "disagree": 0}, "mean_difference": 2.85, "mean_absolute_difference_as_percent_of_the_mean_size": 29.4, "mean_absolute_difference_in_changes_between_members_as_percent_of_their_mean_size": 28.7}}}, {"quantity": "log₁₀ K of binding, with no outer waters", "methods_and_checks": ["Single points in def2-TZVPD and SMD water, with any CCSD(T) in a local approximation (DLPNO) and near its basis limit, on B3LYP-D4's structures and vibrations of the lowest forms that a learned potential proposed, at 25 °C. Each species' form was chosen by ωB97M-V, allowing for outer waters, and so needn't be its lowest without them, or in another method. Against 553 binding constants that were measured, or follow from measured constants, ωB97M-V's values with no outer waters were 9.3 powers of ten off on average (185% of their mean size), with a mean error of +9.3. The other methods' average misses were: PBE0-D3(BJ) 10.0, r²SCAN-D4 10.1, LC-ωPBE-D3(BJ) 10.4, CCSD(T) 9.1 (on 188). Between like-charged cases that differ only in the ion or the ligand, the 2741 changes were off by 121% of their measured mean size, and 93% of the 1754 of a power of ten or more had the right sign. Within one oxidation state, the 2708 changes were off by 120% of their measured mean size, and 93% of the 1736 of a power of ten or more had the right sign. The check of ωB97M-V, whose marks were 2 powers of ten, 50% and 85%, was missed."], "members": [{"member": "Cu", "note": "[Cu(H₂O)₄]⁺ + CH₂N₅⁻ ⇌ [Cu(CH₂N₅)(H₂O)] + 3 H₂O.", "ωB97M-V": 9.9, "PBE0-D3(BJ)": 11.6, "r²SCAN-D4": 11.9, "LC-ωPBE-D3(BJ)": 12.4, "CCSD(T)": 13.9}, {"member": "Ag", "note": "[Ag(H₂O)₅]⁺ + CH₂N₅⁻ ⇌ [Ag(CH₂N₅)(H₂O)] + 4 H₂O. Its record lists a doubt.", "ωB97M-V": 8.5, "PBE0-D3(BJ)": 10.9, "r²SCAN-D4": 9.7, "LC-ωPBE-D3(BJ)": 11.4, "CCSD(T)": 11.4}, {"member": "Au", "note": "[Au(H₂O)₂]⁺ + CH₂N₅⁻ ⇌ [Au(CH₂N₅)(H₂O)] + H₂O.", "ωB97M-V": 15.8, "PBE0-D3(BJ)": 18.1, "r²SCAN-D4": 18.4, "LC-ωPBE-D3(BJ)": 17.3, "CCSD(T)": 17.5}], "agreement": {"margin": 0.5, "all methods": {"on_each_member's_sign": {"agree": 3, "disagree": 0}, "on_each_pair's_order": {"agree": 3, "disagree": 0}}, "PBE0-D3(BJ) against ωB97M-V": {"on_each_member's_sign": {"agree": 3, "disagree": 0}, "on_each_pair's_order": {"agree": 3, "disagree": 0}, "mean_difference": 2.13, "mean_absolute_difference_as_percent_of_the_mean_size": 18.7, "mean_absolute_difference_in_changes_between_members_as_percent_of_their_mean_size": 9.6}, "r²SCAN-D4 against ωB97M-V": {"on_each_member's_sign": {"agree": 3, "disagree": 0}, "on_each_pair's_order": {"agree": 3, "disagree": 0}, "mean_difference": 1.93, "mean_absolute_difference_as_percent_of_the_mean_size": 17.0, "mean_absolute_difference_in_changes_between_members_as_percent_of_their_mean_size": 19.2}, "LC-ωPBE-D3(BJ) against ωB97M-V": {"on_each_member's_sign": {"agree": 3, "disagree": 0}, "on_each_pair's_order": {"agree": 3, "disagree": 0}, "mean_difference": 2.3, "mean_absolute_difference_as_percent_of_the_mean_size": 20.2, "mean_absolute_difference_in_changes_between_members_as_percent_of_their_mean_size": 19.2}, "CCSD(T) against ωB97M-V": {"on_each_member's_sign": {"agree": 3, "disagree": 0}, "on_each_pair's_order": {"agree": 3, "disagree": 0}, "mean_difference": 2.87, "mean_absolute_difference_as_percent_of_the_mean_size": 25.1, "mean_absolute_difference_in_changes_between_members_as_percent_of_their_mean_size": 31.5}}}, {"quantity": "the product's shortest bond from the centre to that ligand, in Å", "methods_and_checks": ["B3LYP-D4 in C-PCM water, with no outer waters. Each species' form was chosen by ωB97M-V, allowing for outer waters, and so needn't be its lowest without them, or in another method."], "members": [{"member": "Cu", "note": "In [Cu(CH₂N₅)(H₂O)].", "B3LYP-D4": 1.872}, {"member": "Ag", "note": "In [Ag(CH₂N₅)(H₂O)].", "B3LYP-D4": 2.086}, {"member": "Au", "note": "In [Au(CH₂N₅)(H₂O)].", "B3LYP-D4": 1.999}]}]}